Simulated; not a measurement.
{"property": "adsorption energy", "adsorbate": "CF3COOH", "adsorbate_name": "trifluoroacetic acid", "adsorbate_formula": "C2HF3O2", "surface": "Ru(0001), with a quarter layer of O in hcp hollows (2×2)", "series": ["Adsorption of the carboxylic acids, RCOOH, on Ru(0001), with a quarter layer of O in hcp hollows (2×2), changing the group R", "Adsorption of CF3COOH on metals with adsorbed O, changing the metal, with its usual cover of O", "Adsorption of CF3COOH on the metals, nitrides and oxides that meet in selective deposition, changing the surface", "Adsorption of CF3COOH on Ru(0001), changing how the surface is ended"], "definition": "The energy of the slab with one adsorbate, less those of the relaxed clean slab and the free adsorbate, so that a negative one means binding. It has no zero-point, thermal or spin–orbit term.", "method": "Plane-wave PAW DFT, with a dipole correction and Gaussian smearing of 0.2 eV, extrapolated to none. r²SCAN+rVV10 relaxed the slabs at a cutoff of 570 eV with a shifted 2×2 mesh, and their energies are single points with a shifted 3×3 mesh. rev-vdW-DF2 and vdW-DF2 each relaxed the lowest structure and its references again, with no search of its own (so a looser form may be lower in it) and with the slab scaled to its own lattice, at 510 eV (570 for vdW-DF2). The free adsorbate is in a box, at Γ with 0.01 eV of smearing. The DFT code's cutoffs are the middle of a smooth edge, and its single points have its search for lower electronic states. The slab's runs have no spin.", "slab": "The slab was cut from the bulk crystal, with 4 atomic layers. The lowest 2 are held at the bulk's places. Its cell has 64 Ru and 4 O, and one adsorbate on one side, which is 0.99 per nm².", "search": "The learned potential PET-MAD with D3 and another learned potential proposed poses from 240 starts and 48 further moves. DFT took a few steps in 10 trials, and went on to relax 5. The search was for the whole molecule, and didn't look for its reactions, whose products may lie much lower. Starts were put in contact, so a barrier may lie between the gas and a structure here.", "known_errors": "This sort of face wasn't checked against measurements. On others r²SCAN+rVV10 mostly bound small adsorbates too strongly, with mean errors of 23% for atoms, radicals and CO on bare metals, 31% for other molecules there and 41% on bare conducting compounds. Against the RPA on its own structures, on Cu, Ru, Mo and TiN, r²SCAN+rVV10 bound molecules more strongly by 0.42 eV on average (44%, in 38 cases), and atoms and radicals by 0.45 eV (12%, in 17). rev-vdW-DF2 did so by 21% and 13%. In 70 random cases, two searches that were at least as thorough as this one differed by over 0.05 eV in five (by up to 1.2 eV, or about 50%), and in a sixth only one of them found a minimum with the molecule whole. So a lower structure is missed in a few per cent or more. In 25 cases, 1.3 to 2 times the area moved the energy by 0.02 eV on average (1%), and 0.19 at most. On ten metallic faces two more held layers moved CO's and O's energies by 0.06 eV on average (2%), and by 0.13 at most.", "adsorption_energy_eV": {"r²SCAN+rVV10": -1.31, "rev-vdW-DF2": -1.1, "vdW-DF2": -0.91}, "agreement": "The 3 functionals agree on the sign. They span 0.40 eV, or 31% of r²SCAN+rVV10's value.", "log10_of_the_desorption_rate_per_s": {"about": "Only an estimate, which takes the binding energy for the barrier. Its prefactor of 1e16 per second is assumed, and could be off by two or three powers of ten. Each 0.1 eV of error in the energy is about another, and r²SCAN+rVV10 mostly binds too strongly, so the true rate is probably higher, and may lie outside the range. A reaction may come first.", "150 °C": {"r²SCAN+rVV10": 0, "range_over_the_functionals": [0, 5]}, "300 °C": {"r²SCAN+rVV10": 4, "range_over_the_functionals": [4, 8]}}, "in_r²SCAN+rVV10": {"geometry": {"about": "A bond here is a distance within 0.4 Å of the sum of two covalent radii, or 0.3 Å with H.", "binding": "1 of its O is bonded to 1 Ru of the surface. It donates 1 hydrogen bond.", "bonds_to_the_surface": {"adsorbate O (which had bonds to 1 C) to surface Ru": {"ang": [2.15], "bond_index_ICOBI": [0.24]}}, "hydrogen_bonds_ang": [{"adsorbate O–H···O": 1.5}], "height_of_its_lowest_O_over_the_outermost_O_ang": 0.95, "its_most_changed_bonds_free_and_adsorbed_ang": {"O–H": [[0.969, 1.028]], "C–O": [[1.335, 1.286], [1.194, 1.226]], "C–F": [[1.34, 1.336], [1.34, 1.338], [1.326, 1.327]]}, "largest_move_in_the_slab_but_for_H_ang": {"O": 0.07}, "shortest_distance_to_its_periodic_images_ang": 7.79}, "parts_of_the_energy_eV": {"straining_the_slab": 0.07, "straining_the_adsorbate": 0.21, "joining_the_two_in_those_shapes": -1.59}, "rVV10's_term_within_the_whole_eV": -0.34, "bader_charges_e": {"net_on_the_adsorbate's_atoms": -0.01, "at_its_closest_bonds_before_and_after": {"adsorbate O (which had bonds to 1 C)": [-1.18, -1.22], "surface Ru": [-0.01, 0.17]}}, "dipole_of_the_free_adsorbate_debye": 2.21, "work_function_clean_and_covered_eV": [5.29, 5.26], "d_band_centre_of_the_clean_site_from_the_fermi_level_eV": {"Ru": -1.64}, "other_relaxed_structures": [{"binding": "Its O is near enough to the surface's Ru for a long or partial bond. It donates 1 hydrogen bond.", "closest_bonds": ["adsorbate O (which had bonds to 1 C and 1 H) to surface Ru, 2.54 Å"], "energy_from_the_same_zero_eV": -0.71}], "structure": {"about": "In Å, from the slab's nearest atom, with z along the outward normal.", "cell_ang": [[10.788, 0.0, 0.0], [-5.394, 9.343, 0.0], [0.0, 0.0, 28.0]], "adsorbate": ["O -1.17 0.67 2.14", "C -2.27 1.30 1.95", "O -2.81 1.62 0.90", "C -2.95 1.70 3.27", "F -3.15 0.62 4.03", "F -2.17 2.55 3.95", "F -4.12 2.29 3.05", "H -0.68 0.39 1.28"], "nearest_atoms_of_the_slab": ["O 0.00 0.00 0.00", "Ru -2.67 1.54 -1.24", "Ru -1.40 -0.85 -1.21", "Ru 0.03 1.64 -1.21", "O -5.36 -0.02 -0.07", "O -2.66 4.65 -0.07", "Ru -5.38 1.63 -1.20", "Ru -4.11 3.85 -1.20", "Ru -3.94 -0.85 -1.20", "Ru -1.23 3.84 -1.20", "Ru 1.45 -0.84 -1.18"]}}, "as_the_other_functionals_relaxed_it": {"rev-vdW-DF2": {"lattice_longer_by_percent": 0.5, "bond_from_its_O_to_Ru_ang": 2.15}, "vdW-DF2": {"lattice_longer_by_percent": 3.6, "bond_from_its_O_to_Ru_ang": 2.27}}, "orbital_levels_from_the_vacuum_eV": {"about": "An empty level within 1.2 eV of the vacuum is left out.", "r²SCAN+rVV10": {"free_adsorbate": {"highest_filled": -7.88, "lowest_empty": -2.14}}}, "runs_below": "They are those on the slab with its adsorbate, and any that ran out of memory. The references' had like inputs, and are left out with their warnings. The first steps were stopped after six on purpose, which the DFT code can call a failure.", "run_times": ["relaxations with a learned potential, and not DFT (76 atoms): 41 s on one shared H100.", "search for poses with the learned potential PET-MAD-S 1.6.0 and D3 (76 atoms): 1,138 s on 16 vCPUs (AMD EPYC).", "r²SCAN+rVV10 first steps from several poses in the DFT code, 3 runs (76 atoms): 483 to 776 s each on 8 vCPUs (AMD EPYC).", "r²SCAN+rVV10 relaxation, 5 runs (76 atoms): 91 to 312 s each on 8 vCPUs (AMD EPYC, Intel Xeon).", "r²SCAN+rVV10 single point, 2 runs (76 atoms): 301 to 829 s each on 8 vCPUs (AMD EPYC).", "rev-vdW-DF2 relaxation (76 atoms): 147 s on 8 vCPUs (AMD EPYC).", "rev-vdW-DF2 single point (76 atoms): 117 s on 8 vCPUs (AMD EPYC).", "vdW-DF2 relaxation (76 atoms): 377 s on 8 vCPUs (AMD EPYC).", "vdW-DF2 single point (76 atoms): 104 s on 8 vCPUs (AMD EPYC)."]}